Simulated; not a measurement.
{"formula": "FeNi3", "space_group": "Pm-3m", "property": "dilute substitutional solute", "of": {"solute": "Ru"}, "method": {"name": "r²SCAN supercell, relaxed in a fixed cell and corrected for its strain", "program": "dft", "known_error": "In pure non-magnetic metals, plain r²SCAN missed 22 measured heats of solution by 0.13 eV on average and up to 0.5, 32 changes of volume by 0.6 Å³ and up to 3.8, with transition metals' the worst, and 18 bindings with a vacancy by 0.07 eV and up to 0.2, and all three heats at saturation were 0.3 to 0.7 eV too high; no compound was checked; no magnet was checked in this functional."}, "notes": ["Those differ slightly, which adds to the error of any difference between the runs, and can by itself fail a check.", "One atom of Ru took the place of one of Fe or Ni in a ferromagnetic supercell of 64 atoms that repeats every 9.9 Å, and the atoms were relaxed in the fixed cell. Each of two unlike sites was calculated.", "No site between the atoms was calculated. Each relaxation kept its starting symmetry, so a lower form with less would have been missed. Zero-point motion and the entropy of vibrations are left out.", "The remaining notes are on the crystal's structure and ground state.", "r²SCAN can give a metal moments that are too large, or that the real one lacks, and can choose the wrong order."], "structure": {"cell": {"a": 3.514}, "sites": [["Fe", "1a", 0, 0, 0], ["Ni", "3c", 0, 0.5, 0.5]], "relaxed_in": "r²SCAN", "starting_structure": "a measured one from the Crystallography Open Database"}, "values": {"replaces": "Fe", "heat_of_solution_from_its_element_eV": 0.44, "chemical_potential_of_the_replaced_atom_for_that_heat_from_its_element_eV": -0.51, "heat_of_solution_at_saturation_eV": 0.44, "change_of_volume_Å3_per_solute_atom": 3.4, "solute_moment_μB": 1.6}, "ground_state": {"method": "r²SCAN", "program": "dft", "energy_above_hull_meV_per_atom": 0, "magnetic_order": "ferromagnetic"}, "notes_on_the_results": {"notes": ["Its heat of solution on Fe is 0.44 eV, counted from hcp Ru (space group P6_3/mmc). That is for the growth of the host that favours the solute most, with a chemical potential, counted from the element at 0 K, of −0.51 eV for Fe, in equilibrium with solid FeNi₈ from Alexandria. It would be 0.58 eV on Ni, in the growth that favours each. None of the compounds of Ru that were calculated would form first in that growth, so the heat at saturation is the same. The higher that is, the less dissolves.", "Relaxing moves the nearest atoms: 12 Ni by 0.02 Å outwards on average. By the cell's stress and the host's bulk modulus, each atom of Ru would swell the crystal by 3.4 Å³, or 31% of a mean atom's volume. The Ru has a moment of 1.60 μB, along the host's. It changes the crystal's net moment by −1.03 μB."]}, "run_times": {"this_property": ["Choice of a supercell: 2 s on 16 vCPUs (Intel Xeon).", "r²SCAN single point, 3 runs (4 atoms, 3,456 k-points, spin-polarised): 9 to 12 s each on 4 vCPUs (AMD EPYC), summing to 31 s.", "r²SCAN single point, 4 runs (64 atoms, spin-polarised): from 32 s (3×3×3 k-mesh) to 3.8 min (6×6×6 k-mesh) on 16 vCPUs (AMD EPYC), summing to 7.0 min.", "r²SCAN relaxation in a fixed cell, 4 runs (64 atoms, 3×3×3 k-mesh, spin-polarised, 4 steps): 40 to 63 s each on 16 vCPUs, summing to 3.5 min.", "r²SCAN single point, 2 runs (64 atoms, 3×3×3 k-mesh, spin-polarised): 96 s to 2.3 min each on 16 vCPUs (AMD EPYC).", "Together these used 3.9 vCPU-hours.", "Its runs, timed or not, include those on the perfect crystal, but not any shared ones behind its elements' energies and its competing phases."]}}